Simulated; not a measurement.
{"formula": "Ba2AgAu4Ga3", "space_group": "P-4m2", "property": "Bader charges", "method": {"name": "r²SCAN, with Bader's analysis of the density", "program": "our DFT code", "known_error": "In our tests on over 100 crystals, our DFT code's and VASP's mean charges of an element differed by 0.01 e in the median, and by about 0.3 e at most, in perchlorates, where our DFT code's match a calculation with all the electrons."}, "notes": ["Sites are numbered by element in the order of the structure's list, and are given only where an element's atoms differ by 0.05 e or more.", "A Bader charge is not an oxidation state: in a salt it's usually smaller, and in an alloy it also counts how the atoms share the space.", "Our own script averages the atoms' charges, and gives any maximum of the density on a bond between two like atoms of a non-metal or metalloid to those atoms.", "Electrons between the atoms, as in an electride, count as an atom's unless the density has a maximum there.", "The values leave out spin–orbit coupling."], "structure": {"cell": {"a": 4.701, "c": 10.544}, "sites": [["Ba", "2g", 0, 0.5, 0.2493], ["Ag", "1a", 0, 0, 0], ["Au", "1c", 0.5, 0.5, 0.5], ["Au", "1d", 0, 0, 0.5], ["Au", "2g", 0, 0.5, 0.8621], ["Ga", "1b", 0.5, 0.5, 0], ["Ga", "2g", 0, 0.5, 0.6132]], "relaxed_in": "r²SCAN", "starting_structure": "a calculated one from the Alexandria database"}, "values": {"mean_charges_e": {"Ba": 1.35, "Ag": -0.1, "Au": -0.9, "Ga": 0.33}, "charges_of_unlike_sites_e": {"Au1": -0.85, "Au2": -0.85, "Au3": -0.95, "Ga1": 0.21, "Ga2": 0.4}, "mean_basin_volumes_Å3": {"Ba": 25.7, "Ag": 21.0, "Au": 27.0, "Ga": 17.5}}, "ground_state": {"method": "r²SCAN", "program": "our DFT code", "energy_above_hull_meV_per_atom": 21, "magnetic_order": "none"}, "run_times": {"this_property": ["Our DFT code, r²SCAN single point with Bader charges (10 atoms, 384 k-points): 49 s on 4 vCPUs (AMD EPYC)."]}}